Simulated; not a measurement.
{"formula": "BaMg6Zn6", "space_group": "Immm", "property": "Bader charges", "method": {"name": "r²SCAN, with Bader's analysis of the density", "program": "our DFT code", "known_error": "In our tests on over 100 crystals, our DFT code's and VASP's mean charges of an element differed by 0.01 e in the median, and by about 0.3 e at most, in perchlorates, where our DFT code's match a calculation with all the electrons."}, "notes": ["Sites are numbered by element in the order of the structure's list, and are given only where an element's atoms differ by 0.05 e or more.", "A Bader charge is not an oxidation state: in a salt it's usually smaller, and in an alloy it also counts how the atoms share the space.", "Our own script averages the atoms' charges, and gives any maximum of the density on a bond between two like atoms of a non-metal or metalloid to those atoms.", "Electrons between the atoms, as in an electride, count as an atom's unless the density has a maximum there."], "caution": "Some of these results are doubtful; see the notes after them.", "structure": {"cell": {"a": 5.374, "b": 9.712, "c": 9.814}, "sites": [["Ba", "2a", 0, 0, 0], ["Mg", "4g", 0, 0.3534, 0], ["Mg", "4h", 0, 0.2923, 0.5], ["Mg", "4i", 0, 0, 0.3496], ["Zn", "4j", 0.5, 0, 0.2284], ["Zn", "8k", 0.25, 0.25, 0.25]], "relaxed_in": "r²SCAN", "starting_structure": "a calculated one from the Alexandria database"}, "values": {"mean_charges_e": {"Ba": 0.9, "Mg": null, "Zn": -1.32}, "charges_of_unlike_sites_e": {"Zn1": -1.14, "Zn2": -1.41}, "mean_basin_volumes_Å3": {"Ba": 27.4, "Mg": 8.9, "Zn": 27.9}, "electrons_outside_the_atoms_per_formula_unit": null}, "ground_state": {"method": "r²SCAN", "program": "our DFT code", "energy_above_hull_meV_per_atom": 39, "magnetic_order": "none"}, "notes_on_the_results": {"notes": ["The density has maxima away from the nuclei, whose 0.75 electrons per formula unit belong to no atom.", "Some are so faint that a small change of the density could remove them. Mg has +1.29 e with them and about +1.17 without, so its charge is not settled.", "The basins leave out 3% of the cell, where the density is under 0.001 electrons per bohr³ or belongs to no atom."]}, "run_times": {"this_property": ["Our DFT code, r²SCAN single point with Bader charges (13 atoms, 375 k-points): 16 s on 16 vCPUs (AMD EPYC)."]}}